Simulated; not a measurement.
{"formula": "Sc3MgNi", "space_group": "P2_1/m", "property": "Bader charges", "method": {"name": "r²SCAN, with Bader's analysis of the density", "program": "our DFT code", "known_error": "In our tests on over 100 crystals, our DFT code's and VASP's mean charges of an element differed by 0.01 e in the median, and by about 0.3 e at most, in perchlorates, where our DFT code's match a calculation with all the electrons."}, "notes": ["Sites are numbered by element in the order of the structure's list, and are given only where an element's atoms differ by 0.05 e or more.", "A Bader charge is not an oxidation state: in a salt it's usually smaller, and in an alloy it also counts how the atoms share the space.", "Our own script averages the atoms' charges, and gives any maximum of the density on a bond between two like atoms of a non-metal or metalloid to those atoms.", "Electrons between the atoms, as in an electride, count as an atom's unless the density has a maximum there.", "The remaining notes are on the crystal's structure and ground state.", "r²SCAN can give a metal moments that are too large, or that the real one lacks, and can choose the wrong order."], "structure": {"cell": {"a": 8.112, "b": 3.453, "c": 8.549, "beta": 115.01}, "sites": [["Sc", "2e", 0.0152, 0.25, 0.1728], ["Sc", "2e", 0.6388, 0.25, 0.7739], ["Sc", "2e", 0.7871, 0.25, 0.4577], ["Mg", "2e", 0.3239, 0.25, 0.896], ["Ni", "2e", 0.3765, 0.25, 0.4424]], "relaxed_in": "r²SCAN", "starting_structure": "a calculated one from the Alexandria database"}, "values": {"mean_charges_e": {"Sc": 0.98, "Mg": -0.91, "Ni": -2.02}, "charges_of_unlike_sites_e": {"Sc1": 0.76, "Sc2": 0.99, "Sc3": 1.18}, "mean_basin_volumes_Å3": {"Sc": 17.6, "Mg": 30.8, "Ni": 25.0}}, "ground_state": {"method": "r²SCAN", "program": "our DFT code", "energy_above_hull_meV_per_atom": 84, "magnetic_order": "antiferromagnetic"}, "run_times": {"this_property": ["Our DFT code, r²SCAN single point with Bader charges (20 atoms, 210 k-points, spin-polarised): 80 s on 16 vCPUs (AMD EPYC)."]}}